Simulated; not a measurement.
{"formula": "Ag10Si4O13", "space_group": "P-1", "property": "point defect", "of": {"defect": "Si vacancy", "site": ["Si", "2i", 0.2159, 0.577, 0.7451]}, "method": {"name": "HSE06 supercell at one k-point, with the atoms held where r²SCAN left them after a search in PBEsol, and corrected for its size", "program": "VASP 6.6.1, with our DFT code for the band gap and the permittivities, and pydefect 0.10.1 for the correction"}, "notes": ["Each charge's spin was chosen at a k-point that splits degenerate levels, and in PBEsol unless another came close there, so a higher one may be the true one. Only the nearest neighbours are listed, so longer bonds may be left out.", "The remaining notes are on the crystal's structure and ground state.", "r²SCAN puts Cu's and Ag's filled d levels too high, so such a compound's gap is typically 0.8 to 1.5 eV too narrow, and can close."], "caution": "Some of these results are doubtful; see the notes after them.", "values": {"host_band_gap_eV": 1.63, "stable_charges": [0, -1], "transition_levels": [{"charges": "0/-1", "above_valence_band_eV": 0.74, "below_conduction_band_eV": 0.89}]}, "structure": {"cell": {"a": 7.996, "b": 9.211, "c": 11.367, "alpha": 112.49, "beta": 98.25, "gamma": 101.56}, "sites": [["Ag", "2i", 0.0114, 0.1968, 0.076], ["Ag", "2i", 0.1231, 0.5983, 0.1341], ["Ag", "2i", 0.1678, 0.7192, 0.4202], ["Ag", "2i", 0.1539, 0.4058, 0.4205], ["Ag", "2i", 0.2131, 0.1654, 0.5626], ["Ag", "2i", 0.3208, 0.3695, 0.9295], ["Ag", "2i", 0.3049, 0.0693, 0.0606], ["Ag", "2i", 0.3836, 0.7673, 0.0431], ["Ag", "2i", 0.4269, 0.8691, 0.3282], ["Ag", "2i", 0.4297, 0.267, 0.4076], ["Si", "2i", 0.0716, 0.966, 0.2499], ["Si", "2i", 0.2159, 0.577, 0.7451], ["Si", "2i", 0.2637, 0.9106, 0.7344], ["Si", "2i", 0.4464, 0.5118, 0.2511], ["O", "2i", 0.0158, 0.791, 0.1226], ["O", "2i", 0.1093, -0.005, 0.7082], ["O", "2i", 0.1154, 0.4093, 0.6166], ["O", "2i", 0.1572, 0.7287, 0.7216], ["O", "2i", 0.1691, 0.5797, 0.8793], ["O", "2i", 0.1768, 0.1185, 0.2231], ["O", "2i", 0.1893, 0.9588, 0.376], ["O", "2i", 0.2745, 0.4215, 0.1271], ["O", "2i", 0.3675, 0.8872, 0.6208], ["O", "2i", 0.3894, 0.5578, 0.3892], ["O", "2i", 0.3914, 0.0143, 0.8809], ["O", "2i", 0.4311, 0.6176, 0.7606], ["O", "2i", 0.4318, 0.3268, 0.7556]], "relaxed_in": "r²SCAN", "starting_structure": "a measured one from the Crystallography Open Database"}, "ground_state": {"method": "r²SCAN", "program": "our DFT code", "energy_above_hull_meV_per_atom": 23, "magnetic_order": "none"}, "notes_on_the_results": {"notes": ["Charges from +2 to −4 were calculated, in a supercell of 108 atoms whose images lie 10.9 Å apart. There, at one mean-value k-point, away from Γ, VASP relaxed 61 defect structures with PBEsol, and then, with r²SCAN, the best at each charge that the defect held. A relaxation stops, often at its first step in the second functional, once it is predicted to gain under 4 meV more in the first or 8 meV in the second, and that gain is counted. One that runs out of steps may have up to 50 meV left. The size correction (after Kumagai and Oba) uses a static permittivity of 9.8 to 15.2 by axis. Of three sites it is on the one that is lowest at a charge of −4, by 0.19 and 1.00 eV in PBEsol. Its other charges were started only there, and on another site its levels may differ. Of the four sites that Si has, only three were calculated.", "VASP then ran HSE06 on four of the defect's structures and on the perfect cell, with the atoms held. Those are the states that were stable in r²SCAN or might become so, and the hybrid hasn't tested any other charge. The valence-band top is the perfect cell's highest level, moved by r²SCAN's step from its k-point to the true top, and the gap of 1.6 eV is HSE06's by our DFT code.", "As the Fermi level rises through the gap, the defect's charge goes from 0 to −1. (0/−1) lies 0.74 eV above the valence-band top and 0.89 eV below the conduction-band bottom. No positive state was found to be stable in the gap.", "Counting from the valence-band top, the study from r²SCAN's energies, in the same gap, has (0/−1) at 1.13 eV.", "At a charge of −1, with one unpaired electron and 74% of the atoms' spin on two O, one Ag atom nearby moves 1.8 Å towards the site, and then has 3 O at 2.29 to 2.45 Å, and two O have formed a bond of 1.39 Å. At a charge of 0, with two unpaired electrons and 63% of the atoms' spin on two O, one Ag atom nearby moves 1.8 Å towards the site, and then has 4 O at 2.32 to 2.80 Å and 1 Ag at 2.82 Å, and two O have formed a bond of 1.32 Å.", "At a charge of 0, HSE06 leaves a force of 2.3 eV/Å, net of any in the perfect cell, on an atom, so that state might gain up to some tenths of an eV by relaxing.", "At a charge of +2 and 0 at least one starting structure didn't settle, or rearranged the whole cell, and is left out. At a charge of −2 or above, the vacancy's holes can bond the anions around it in many ways. So further starting structures brought those anions together, or moved one towards the empty site. The most promising new structures, if any, were also relaxed in r²SCAN, and count where it finds them clearly lower. A still lower one isn't ruled out. Not every starting structure settled in the search for a distortion that traps a hole at a charge of −2, so a lower state at a charge of −1 may have been missed.", "The remaining notes are on the crystal's structure and ground state.", "The crystal's relaxation moved far from the starting structure."], "on_the_method": {"known_error": "This sort of defect wasn't checked systematically, but donors' levels deeper than 0.1 eV were 0.3 eV from measured ones on average, and anion vacancies' 0.5 eV."}}, "run_times": {"this_property": ["Our DFT code, r²SCAN single point (54 atoms, 18 k-points): 15 s on 16 vCPUs (AMD EPYC).", "Our DFT code, HSE06 single point with band energies (54 atoms, 12 k-points, bands at 1 k-point): 7.5 min on 32 vCPUs (AMD EPYC).", "Our DFT code, r²SCAN single point with band energies (54 atoms, 36 k-points, bands at 4 k-points): 28 s on 16 vCPUs (AMD EPYC).", "Our DFT code, r²SCAN DFPT Γ-point phonons, permittivity and Born charges with their ground state (54 atoms, 60 k-points, further k-points of its own for the field's response): 61 min on 16 vCPUs (AMD EPYC).", "pydefect, finite-size charge corrections, 62 runs: 2 to 4 s each on 4 vCPUs, summing to 3.0 min.", "Its runs, timed or not, include those on the perfect crystal, and the semilocal search for the defect's structures."]}}